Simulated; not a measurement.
{"formula": "Au3Zn5", "space_group": "C2/m", "property": "electric field gradients and quadrupole couplings", "method": {"name": "r²SCAN", "program": "dft", "known_error": "These runs use's own PAW data, which differ from the ground state's."}, "notes": ["The gradients are for atoms at rest. Vzz is the tensor's principal value of largest size. A coupling is the size of eQVzz/h, for the isotope's tabulated quadrupole moment Q (Stone, IAEA, INDC(NDS)-0833, 2021). A site's number counts its element's sites in the structure's order.", "Spin–orbit coupling is left out, which can move the gradients at and beside Au. In our tests it moved some heavy elements' by next to nothing, and Bi's in Bi₂Se₃ by over half."], "caution": "Some of these results are doubtful; see the notes after them.", "values": {"sites": {"Au1": {"Vzz_1e21_V_per_m2": 11.5, "asymmetry": 0.99, "isotope": "197Au", "quadrupole_coupling_size_MHz": 152, "highest_NQR_line_MHz": 87.4}, "Au2": {"Vzz_1e21_V_per_m2": -36.6, "asymmetry": 0.02, "Vzz_axis": "along a (towards a neighbouring Au)", "isotope": "197Au", "quadrupole_coupling_size_MHz": 484, "highest_NQR_line_MHz": 242}, "Au3": {"Vzz_1e21_V_per_m2": -11.3, "asymmetry": 0.44, "Vzz_axis": "at 33° to its shortest bond (to Zn)", "isotope": "197Au", "quadrupole_coupling_size_MHz": 149, "highest_NQR_line_MHz": 77.0}, "Zn1": {"Vzz_1e21_V_per_m2": -2.58, "asymmetry": 0.05, "isotope": "67Zn", "quadrupole_coupling_size_MHz": 7.62, "highest_NQR_line_MHz": 2.28}, "Zn2": {"Vzz_1e21_V_per_m2": -3.95, "asymmetry": 0.67, "isotope": "67Zn", "quadrupole_coupling_size_MHz": 11.7, "highest_NQR_line_MHz": 3.26}, "Zn3": {"Vzz_1e21_V_per_m2": -3.75, "asymmetry": 0.58, "isotope": "67Zn", "quadrupole_coupling_size_MHz": 11.1, "highest_NQR_line_MHz": 3.13}}}, "structure": {"cell": {"a": 5.107, "b": 14.061, "c": 7.435, "beta": 108.53}, "sites": [["Au", "4g", 0, 0.1671, 0], ["Au", "4h", 0, 0.2618, 0.5], ["Au", "4i", 0.3567, 0, 0.6653], ["Zn", "4i", 0.2485, 0, 0.996], ["Zn", "8j", 0.1106, 0.3268, 0.1922], ["Zn", "8j", 0.1493, 0.0959, 0.3467]], "relaxed_in": "r²SCAN", "starting_structure": "a calculated one from the Alexandria database"}, "ground_state": {"method": "r²SCAN", "program": "dft", "energy_above_hull_meV_per_atom": 23, "magnetic_order": "none"}, "notes_on_the_results": {"notes": ["At Au1, a coarser mesh of k-points changes the gradient by 7%.", "By Löwdin's projections in the DFT code, Au1's d orbitals hold 9.77 electrons, and dxy + dx²−y² − (dxz + dyz)/2 − dz² is −0.03, with z along the axis of Vzz; Au2's d orbitals hold 9.76 electrons, and dxy + dx²−y² − (dxz + dyz)/2 − dz² is +0.05, with z along the axis of Vzz; Au3's d orbitals hold 9.77 electrons, and dxy + dx²−y² − (dxz + dyz)/2 − dz² is +0.02, with z along the axis of Vzz. These counts move charge from anions to cations, so they compare only between sites with like neighbours, and to about 0.03 electron. A positive imbalance makes Vzz more positive, but uneven p orbitals, which aren't counted, often outweigh it.", "The gradient at Au1, Au2 and Au3 is less sure than the known error says. Those of linear gold(I) were 11 to 38% too small, and those of square-planar gold(III) up to 1.9 mm/s off, most of all where the measured one is near zero.", "At Zn1, Zn2 and Zn3, a coarser mesh of k-points may change the gradient by up to a quarter, or by 0.04 × 10²¹ V/m² where it is small.", "Where the asymmetry is near 1, Vzz's sign and axis say little."]}, "run_times": {"this_property": ["r²SCAN single point with electric field gradients (16 atoms, 756 k-points): 72 s on 16 vCPUs (Intel Xeon).", "r²SCAN single point with electric field gradients on a coarser k-mesh as a check (16 atoms, 375 k-points): 1.9 min on 4 vCPUs (Intel Xeon).", "r²SCAN single point (16 atoms, 375 k-points): 72 s on 16 vCPUs (Intel Xeon).", "Together these used 46 vCPU-minutes."]}}